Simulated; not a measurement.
{"formula": "Tl2Ag2NpS4", "space_group": "C2/m", "property": "relaxed structure and formation energy", "method": {"name": "r²SCAN", "program": "dft", "known_error": "On compounds of Pa to Cm in our tests, with or without rVV10, it missed over 50 measured formation enthalpies by 0.07 to 0.08 eV per atom and 147 volumes by 2.2% on average."}, "notes": ["A learned potential took the relaxation's first steps, and DFT finished it. No distortion of lower symmetry was looked for, except any that an order of spins or orbitals brings, so the crystal may be unstable against one.", "The values with spin–orbit coupling rest on a further run, with no atom moved and the spins started along c. All the others leave it out. With Pa to Cm we haven't tested the coupling's effect on the formation energy against measurement, and it can differ much between functionals and between programs.", "The hull is built from a list of measured and predicted phases of these elements, in the same method. Most of those were relaxed by a learned potential and then loosely by DFT, which in a few left the potential's cell as it was.", "In our tests the cohesive energies of 22 transition metals missed by 0.4 eV per atom on average, and a compound carries its elements' errors in proportion.", "In our tests the cohesive energies of Th to Cm missed by up to 1 eV per atom.", "Without spin–orbit coupling, which lowers free atoms of Tl, Pb, Bi and Po, the cohesive energy is too high.", "A label such as S1 counts that element's sites, in the structure's order.", "The formation energy is relative to hcp Tl, fcc Ag, α-Np and orthorhombic S₈.", "Our list of phases has no other structure of this formula, so none was compared.", "A partly filled 5f shell has several states in r²SCAN, and a calculation can end in one that is up to 0.1 eV per atom above the lowest, with another gap and another ranking of the magnetic orders.", "The moments on neptunium are the spins alone, without the orbital moment, which opposes the spin and is usually as large or larger. The real moments on neptunium, and their order, may be quite different, or they may vanish.", "Neptunium has no stable isotope, so this crystal is radioactive.", "With spin–orbit coupling a gap in r²SCAN is usually too narrow, so it needn't be nearer the real one than the gap without.", "r²SCAN can choose the wrong magnetic order, or give one to a crystal that really has none."], "structure": {"cell": {"a": 15.039, "b": 4.112, "c": 7.675, "beta": 111.72}, "sites": [["Tl", "4i", 0.1391, 0, 0.5671], ["Ag", "4i", 0.3207, 0, 0.0262], ["Np", "2a", 0, 0, 0], ["S", "4i", 0.1931, 0, 0.1921], ["S", "4i", 0.4941, 0, 0.2337]], "relaxed_in": "r²SCAN", "before_relaxation": {"source": "a calculated one from the Alexandria database", "space_group": "C2/m", "cell": {"a": 15.032, "b": 4.108, "c": 7.72, "beta": 111.61}, "sites": [["Tl", "4i", 0.1392, 0, 0.5669], ["Ag", "4i", 0.3232, 0, 0.0293], ["Np", "2a", 0, 0, 0], ["S", "4i", 0.1926, 0, 0.1908], ["S", "4i", 0.4976, 0, 0.2315]]}}, "values": {"formation_energy_eV_per_atom": -0.868, "energy_above_hull_meV_per_atom": 3, "cohesive_energy_eV_per_atom": 3.77, "band_gap_eV": 0.76, "gap_is_direct": false, "least_direct_gap_eV": 1.13, "density_g_per_cm3": 7.46, "volume_Å3_per_atom": 24.49, "magnetic_order": "ferromagnetic", "kind_of_order_is_decided_in_this_method": null, "net_moment_μB_per_formula_unit": 3.0, "formation_energy_with_spin_orbit_eV_per_atom": -0.827, "band_gap_with_spin_orbit_eV": 0.62, "dimensions_of_bonding": 3, "is_polar": false, "nearest_neighbours_Å": {"Ag–S": 2.5, "Np–S": 2.73, "Tl–S": 3.25}, "neighbours": {"Tl": "7 S at 3.25 to 3.58 Å and 3 Ag (1 at 3.57 and 2 at 3.60 Å)", "Ag": "4 S (1 at 2.50, 2 at 2.61 and 1 at 2.67 Å), 2 Ag at 2.88 Å, 2 Np at 3.46 Å and 3 Tl (1 at 3.57 and 2 at 3.60 Å) [AgS₄ tetrahedron, angles 103 to 117°]", "Np": "6 S (2 at 2.73 and 4 at 2.75 Å) [NpS₆ octahedron, angles 83 to 97°]", "S1": "3 Ag (2 at 2.61 and 1 at 2.67 Å), 1 Np at 2.73 Å and 3 Tl (2 at 3.25 and 1 at 3.27 Å)", "S2": "1 Ag at 2.50 Å, 2 Np at 2.75 Å and 4 Tl (2 at 3.38 and 2 at 3.58 Å)"}, "shortest_distances_of_other_pairs_Å": {"Tl–Tl": 3.92}, "lowest_mixture_of_other_formulas": [{"formula": "TlAgNpS3", "space_group": "Cmcm", "share_of_atoms": 0.571, "formation_energy_eV_per_atom": -1.15, "structure_is_from": "OQMD"}, {"formula": "Tl2Ag4S3", "space_group": "Pmmn", "share_of_atoms": 0.286, "formation_energy_eV_per_atom": -0.256, "structure_is_by_analogy": true}, {"formula": "Tl4NpS4", "space_group": "C2/m", "share_of_atoms": 0.143, "formation_energy_eV_per_atom": -0.99, "structure_is_from": "Alexandria"}], "energy_above_that_mixture_meV_per_atom": 3}, "notes_on_the_results": {"notes": ["Through its 7 S, Tl shares faces with 3 Tl and 1 Np, edges with 4 Tl, 3 Ag and 1 Np, and corners with 7 Ag and 6 Np. Through its 4 S, Ag shares edges with 3 Tl, 2 Ag and 2 Np, and corners with 7 Tl, 2 Ag (Ag–S–Ag 104°) and 1 Np. Through its 6 S, Np shares faces with 2 Tl, edges with 2 Tl, 4 Ag and 2 Np, and corners with 12 Tl and 2 Ag.", "The relaxed crystal is itself among the listed phases, one from Alexandria.", "The band gap is indirect, from Γ to the zone-boundary point k = (0.5, 0.5, −0.5). Both edges of the gap belong to the majority spin. The least direct gap within one spin lies at the zone-boundary point k = (0.5, 0.5, 0). r²SCAN puts the filled 5f levels of neptunium too high and the empty ones too low, so the real gap may be much wider than r²SCAN's. Here k is in the reciprocal axes of the conventional cell.", "A run with spin–orbit coupling can settle in several states, so it was started both afresh and from the saved density of a run without the coupling. The start from the density gives the values with the coupling, since it ended 109 meV per Np atom below the fresh start, which had a gap of 0.54 eV. These starts can't rule out a still lower state. Each run that read the density was on the DFT code, and its time includes a repeat of the run that saved it."]}, "run_times": {"relaxation_and_ground_state": ["The learned potential PET-OMat, first guess at the structure, which DFT may not use (9 atoms): 16 s on 4 vCPUs (AMD EPYC).", "r²SCAN single point, 7 runs (9 atoms): from 32 s (80 k-points, light settings) to 5.3 min (96 k-points, spin-polarised, light settings) on 4 vCPUs (Intel Xeon), summing to 15 min.", "r²SCAN single point, 8 runs (spin-polarised): from 34 s (18 atoms, 49 k-points, light settings) to 3.8 min (9 atoms, 192 k-points) on 16 vCPUs (Intel Xeon), summing to 13 min.", "r²SCAN relaxation, 5 runs (spin-polarised): from 95 s (9 atoms, 288 k-points, 2 steps) to 17 min (36 atoms, 72 k-points, 4 steps) on 16 vCPUs, summing to 28 min.", "r²SCAN single point with band energies, 3 runs (9 atoms, 288 k-points, spin-polarised): from 53 s (bands at 178 k-points) to 86 s (bands at 15 k-points) on 16 vCPUs, summing to 3.6 min.", "r²SCAN single point with band energies (9 atoms, 60 k-points, bands at 14 k-points, spin-polarised): 1.7 min on 4 vCPUs (Intel Xeon).", "r²SCAN+SOC single point with band energies, 2 runs (9 atoms, 60 k-points): 2.7 min (bands at 14 k-points) and 2.9 min (with a search for the band edges over many further k-points) on 16 vCPUs.", "r²SCAN+SOC single point with band energies, 2 runs (9 atoms, 60 k-points): 5.0 min (bands at 14 k-points) and 27 min (with a search for the band edges over many further k-points) on 4 vCPUs (Intel Xeon).", "Together these used 17 vCPU-hours."]}}